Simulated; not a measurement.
{"formula": "Mg5In2Sn", "space_group": "Immm", "property": "electric field gradients and quadrupole couplings", "method": {"name": "r²SCAN", "program": "dft", "known_error": "In our tests on 74 crystals, 83 quadrupole couplings of various elements lay typically 10% from the measured ones, and within 25% four times in five, though small ones can be far off."}, "notes": ["The gradients are for atoms at rest. Vzz is the tensor's principal value of largest size. A coupling is the size of eQVzz/h, for the isotope's tabulated quadrupole moment Q (Stone, IAEA, INDC(NDS)-0833, 2021). A site's number counts its element's sites in the structure's order.", "Spin–orbit coupling is left out, which can move the gradients at and beside In and Sn. In our tests it moved some heavy elements' by next to nothing, and Bi's in Bi₂Se₃ by over half."], "caution": "Some of these results are doubtful; see the notes after them.", "values": {"sites": {"Mg1": {"Vzz_1e21_V_per_m2": -0.31, "asymmetry": 0.93, "isotope": "25Mg", "quadrupole_coupling_size_MHz": 1.47, "highest_NQR_line_MHz": 0.394}, "Mg2": {"Vzz_1e21_V_per_m2": -0.31, "asymmetry": 0.65, "isotope": "25Mg", "quadrupole_coupling_size_MHz": 1.48, "highest_NQR_line_MHz": 0.415}, "In1": {"Vzz_1e21_V_per_m2": -4.0, "asymmetry": 0.89, "Vzz_axis": "along c", "isotope": "115In", "quadrupole_coupling_size_MHz": 74.7, "highest_NQR_line_MHz": 11.6}, "In2": {"Vzz_1e21_V_per_m2": 5.54, "asymmetry": 0.15, "Vzz_axis": "along a (towards a neighbouring In)", "isotope": "115In", "quadrupole_coupling_size_MHz": 103, "highest_NQR_line_MHz": 17.2}, "Sn": {"Vzz_1e21_V_per_m2": 8.56, "asymmetry": 0.09}}}, "structure": {"cell": {"a": 6.363, "b": 6.435, "c": 8.807}, "sites": [["Mg", "2a", 0, 0, 0], ["Mg", "8k", 0.25, 0.25, 0.25], ["In", "2c", 0.5, 0.5, 0], ["In", "2d", 0.5, 0, 0.5], ["Sn", "2b", 0, 0.5, 0.5]], "relaxed_in": "r²SCAN", "starting_structure": "a calculated one from the Alexandria database"}, "ground_state": {"method": "r²SCAN", "program": "dft", "energy_above_hull_meV_per_atom": 59, "magnetic_order": "none"}, "notes_on_the_results": {"notes": ["At In1, a coarser mesh of k-points changes the gradient by 23%.", "At In2, a coarser mesh of k-points changes the gradient by 8%.", "By Löwdin's projections, In1's p orbital along the axis of Vzz holds 1.19 electrons, and the two across it 0.82 each on average; In2's p orbital along the axis of Vzz holds 0.84 electrons, and the two across it 1.21 each on average. These counts move charge from anions to cations, so they compare only between sites with like neighbours, and to about 0.03 electron. In our tests such counts followed large changes of a gradient, but not always those of about 10%.", "At Mg1, Mg2 and Sn, a coarser mesh of k-points may change the gradient by up to a quarter, or by 0.04 × 10²¹ V/m² where it is small.", "Where the asymmetry is near 1, Vzz's sign and axis say little."]}, "run_times": {"this_property": ["r²SCAN single point with electric field gradients, 2 runs (8 atoms): 8 s (10×10×10 k-mesh) and 12 s (13×13×13 k-mesh) on 16 vCPUs (AMD EPYC).", "r²SCAN single point (8 atoms, 8×8×8 k-mesh): 19 s on 4 vCPUs (AMD EPYC).", "Together these used 6.6 vCPU-minutes."]}}